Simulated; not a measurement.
{"formula": "NiPt", "space_group": "C2/m", "property": "band gap", "method": {"name": "HSE06, without phonons or spin–orbit coupling", "program": "dft", "known_error": "In our tests HSE06 closed several narrow gaps, of up to 0.3 eV, and an optical one of 0.75 eV. A zero can also be false where the real crystal has a lower symmetry."}, "notes": ["The remaining notes are on the crystal's structure and ground state.", "r²SCAN can give a metal moments that are too large, or that the real one lacks, and can choose the wrong order."], "caution": "The crystal's structure or ground state is in some doubt; see the notes after the results.", "structure": {"cell": {"a": 8.835, "b": 2.71, "c": 4.486, "beta": 101.94}, "sites": [["Ni", "4i", 0.1308, 0, 0.3702], ["Pt", "4i", 0.3803, 0, 0.146]], "relaxed_in": "r²SCAN", "starting_structure": "a calculated one from the Alexandria database"}, "values": {"band_gap_eV": 0.0}, "measured": ["Measured on Pt0.5Ni0.5 (alloy, disordered fcc, Fm-3m): band gap 0 eV (a metal, no gap)."], "ground_state": {"method": "r²SCAN", "program": "dft", "energy_above_hull_meV_per_atom": 35, "band_gap_eV": 0.0, "band_gap_with_spin_orbit_eV": 0.0, "magnetic_order": "ferromagnetic"}, "notes_on_the_results": {"notes": ["Neither spin has a gap at the Fermi level in HSE06.", "The remaining notes are on the crystal's structure and ground state.", "The crystal's relaxation began in space group Imma with 4 atoms in the primitive cell, and didn't keep that symmetry.", "The crystal lies 35 meV per atom above another structure of this formula, one from the Materials Project in space group P4/mmm."]}, "run_times": {"this_property": ["HSE06 single point with band energies (4 atoms, 270 k-points, bands at 15 k-points, spin-polarised): 29 s on 16 vCPUs (Intel Xeon).", "HSE06 single point (4 atoms, 270 k-points, spin-polarised): 19 s on 16 vCPUs (Intel Xeon).", "Together these used 13 vCPU-minutes."]}}